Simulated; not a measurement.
{"series": "Exchange of Cl in MCl5 with SiH4, giving the hydride and SiH3–Cl, in the gas", "what_changes": "the central atom, M", "about": "These values are gathered from the members' own records, and the series may have further members that aren't given here. A pair of members is compared in the methods that have both. The methods disagree on it if two put it in opposite orders, each by more than any stated margin, and it's otherwise too close to tell if one is within that margin. Signs are counted likewise. A percentage is null where the mean size is within the margin. Agreement between methods doesn't show that they're right.", "quantities": [{"quantity": "the reaction's enthalpy at 298 K, in kJ/mol", "methods_and_checks": ["Single points, in Gaussian bases, on PBE0-D3(BJ) structures, with shared vibrational and spin–orbit terms. CCSD(T) is in a triple-zeta basis, with MP2's correction to quadruple zeta. A member may never have been made. The check that follows covers only the members that are marked as within it. On 30 measured exchange enthalpies (nearly all the mean, per ligand, of replacing all of a centre's halides, methyls or hydrides with HF or water), ωB97M-V is off by a mean of 5 kJ/mol (11%), and passes the marks that were set beforehand."], "members": [{"member": "NbCl5", "ωB97M-V": 12.1, "PBE0-D3(BJ)": 20.9, "r²SCAN-D4": 30.8, "ωB97M(2)": 23.5, "CCSD(T)": 16.1}, {"member": "TaCl5", "ωB97M-V": 30.4, "PBE0-D3(BJ)": 35.8, "r²SCAN-D4": 41.4, "ωB97M(2)": 37.1, "CCSD(T)": 36.4}, {"member": "MoCl5", "ωB97M-V": -34.2, "PBE0-D3(BJ)": -22.5, "r²SCAN-D4": -10.3, "ωB97M(2)": -17.8, "CCSD(T)": -28.2}, {"member": "WCl5", "note": "WCl5 has a degenerate ground state, whose spin–orbit lowering (about 13 kJ/mol to first order) is treated only roughly, and may be missed in part or wholly. Every method shares that error.", "ωB97M-V": -0.7, "PBE0-D3(BJ)": 5.8, "r²SCAN-D4": 12.5, "ωB97M(2)": 8.3, "CCSD(T)": 4.6}], "agreement": {"margin": 4.0, "all methods": {"on_each_member's_sign": {"agree": 3, "disagree": 0, "too_close_to_tell": 1}, "on_each_pair's_order": {"agree": 6, "disagree": 0}}, "PBE0-D3(BJ) against ωB97M-V": {"on_each_member's_sign": {"agree": 3, "disagree": 0, "too_close_to_tell": 1}, "on_each_pair's_order": {"agree": 6, "disagree": 0}, "mean_difference": 8.1, "mean_absolute_difference_as_percent_of_the_mean_size": 41.9, "mean_absolute_difference_in_changes_between_members_as_percent_of_their_mean_size": 10.3}, "r²SCAN-D4 against ωB97M-V": {"on_each_member's_sign": {"agree": 3, "disagree": 0, "too_close_to_tell": 1}, "on_each_pair's_order": {"agree": 6, "disagree": 0}, "mean_difference": 16.7, "mean_absolute_difference_as_percent_of_the_mean_size": 86.3, "mean_absolute_difference_in_changes_between_members_as_percent_of_their_mean_size": 21.4}, "ωB97M(2) against ωB97M-V": {"on_each_member's_sign": {"agree": 3, "disagree": 0, "too_close_to_tell": 1}, "on_each_pair's_order": {"agree": 6, "disagree": 0}, "mean_difference": 10.9, "mean_absolute_difference_as_percent_of_the_mean_size": 56.2, "mean_absolute_difference_in_changes_between_members_as_percent_of_their_mean_size": 15.2}, "CCSD(T) against ωB97M-V": {"on_each_member's_sign": {"agree": 3, "disagree": 0, "too_close_to_tell": 1}, "on_each_pair's_order": {"agree": 6, "disagree": 0}, "mean_difference": 5.33, "mean_absolute_difference_as_percent_of_the_mean_size": 27.5, "mean_absolute_difference_in_changes_between_members_as_percent_of_their_mean_size": 3.2}}}, {"quantity": "the saddle point's enthalpy over the separate reactants at 298 K, in kJ/mol", "methods_and_checks": ["Single points, in Gaussian bases, on PBE0-D3(BJ) structures, with shared vibrational and spin–orbit terms. CCSD(T) is in a triple-zeta basis, with MP2's correction to quadruple zeta. A member may never have been made. The check that follows covers only the members that are marked as within it. A check on 9 measured activation energies (of β-hydride elimination from alkyls of B, Al and Ga, and of the decay of SiH4, Si2H6 and GeH4) missed its marks, as only 5 gave a saddle in PBE0. With ωB97M-V added for such saddles, 9 of the same cases give one, and ωB97M-V is off by a mean of 10 kJ/mol (6.3%), and most on Si2H6, whose saddle lies under its products. Its changes between like molecules are 83% off, and too few are clear for a verdict. Any complex of the two reactants isn't calculated here. Where a Lewis acid meets a base such as NH3 or H2O, the barrier from their complex can be higher by 100 kJ/mol or more."], "members": [{"member": "NbCl5", "ωB97M-V": 70.6, "PBE0-D3(BJ)": 63.5, "r²SCAN-D4": 71.8, "ωB97M(2)": 73.9, "CCSD(T)": 72.5}, {"member": "TaCl5", "ωB97M-V": 72.3, "PBE0-D3(BJ)": 66.2, "r²SCAN-D4": 73.6, "ωB97M(2)": 73.9, "CCSD(T)": 76.4}, {"member": "MoCl5", "ωB97M-V": 52.3, "PBE0-D3(BJ)": 46.5, "r²SCAN-D4": 57.5, "ωB97M(2)": 54.6, "CCSD(T)": 52.9}, {"member": "WCl5", "note": "WCl5 has a degenerate ground state, whose spin–orbit lowering (about 13 kJ/mol to first order) is treated only roughly, and may be missed in part or wholly. Every method shares that error.", "ωB97M-V": 57.7, "PBE0-D3(BJ)": 52.3, "r²SCAN-D4": 62.6, "ωB97M(2)": 59.3, "CCSD(T)": 61.7}], "agreement": {"margin": 4.0, "all methods": {"on_each_member's_sign": {"agree": 4, "disagree": 0}, "on_each_pair's_order": {"agree": 5, "disagree": 0, "too_close_to_tell": 1}}, "PBE0-D3(BJ) against ωB97M-V": {"on_each_member's_sign": {"agree": 4, "disagree": 0}, "on_each_pair's_order": {"agree": 5, "disagree": 0, "too_close_to_tell": 1}, "mean_difference": -6.1, "mean_absolute_difference_as_percent_of_the_mean_size": 9.6, "mean_absolute_difference_in_changes_between_members_as_percent_of_their_mean_size": 7.4}, "r²SCAN-D4 against ωB97M-V": {"on_each_member's_sign": {"agree": 4, "disagree": 0}, "on_each_pair's_order": {"agree": 5, "disagree": 0, "too_close_to_tell": 1}, "mean_difference": 3.15, "mean_absolute_difference_as_percent_of_the_mean_size": 5.0, "mean_absolute_difference_in_changes_between_members_as_percent_of_their_mean_size": 21.4}, "ωB97M(2) against ωB97M-V": {"on_each_member's_sign": {"agree": 4, "disagree": 0}, "on_each_pair's_order": {"agree": 5, "disagree": 0, "too_close_to_tell": 1}, "mean_difference": 2.2, "mean_absolute_difference_as_percent_of_the_mean_size": 3.5, "mean_absolute_difference_in_changes_between_members_as_percent_of_their_mean_size": 8.0}, "CCSD(T) against ωB97M-V": {"on_each_member's_sign": {"agree": 4, "disagree": 0}, "on_each_pair's_order": {"agree": 5, "disagree": 0, "too_close_to_tell": 1}, "mean_difference": 2.65, "mean_absolute_difference_as_percent_of_the_mean_size": 4.2, "mean_absolute_difference_in_changes_between_members_as_percent_of_their_mean_size": 17.3}}}]}